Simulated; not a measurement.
{"film": "amorphous In–Ga–Zn oxide (In:Ga:Zn = 5:1:6)", "defect": "one added H", "method": "Plane-wave PAW DFT in VASP 6.6.1, with the potentials In_d, Ga_d_GW, Zn, O and H, at 450 eV, in a periodic amorphous cell of about 72 metal atoms, made self-consistent at the one k-point (¼, ¼, ¼). Each run begins with a rough one in PBEsol, which in a charged cell gives a BRMIX warning, as it starts from neutral atoms. Every run is a single point at a structure that r²SCAN relaxed in our DFT code, in a cell that a learned potential had quenched. A defect's structure is a minimum from a search about one site. It needn't be the lowest there, nor its charge the stable one. The cell has one defect for about 100 O, and a uniform background cancels any charge. Its O are matched to the perfect film's by the least movement, which also names any vacant site, and a distance from the defect is from the nearest of that site and its H. r²SCAN and LAK are meta-GGAs, and HSE06 is a screened hybrid. A shift is a core electron's binding energy, as XPS sees it, less its element's mean in the perfect cell. An initial-state shift has no hole, and is that of the depth of r²SCAN's 1s level, for the metals too. A shift with the hole comes from the cost in total energy of taking an electron from one atom's O 1s, In 3d, Ga 2p or Zn 2p shell and out of the cell, while the valence electrons relax, without spin, and the atoms and the other core electrons are held. That cost less the 1s level's depth is set against its mean over eight O, or two atoms of that metal, drawn at random from the perfect cell, and the difference is added to the initial-state shift. A defect's cell is aligned with the perfect one on the levels of the half of the atoms that lie furthest from the defect. The atoms described are any hydroxyl's O, the nearest metal to any H on metal and, where electrons are trapped, the nearby metal or pair of metals whose spheres gain most s electrons in r²SCAN. Beside an H, those must also match the metals that hold the electrons in our DFT code. If that leaves no O or no metal, the most changed one is added, which is that within 4 Å whose 1s level the defect moves most, up or down. In, Ga and Zn count as bonded to O within 2.65, 2.35 and 2.5 Å, and to H within 2.45, 2.2 and 2.25, and H to O within 1.3.", "film's_making": "The film is modelled by 7 cubic, periodic and stoichiometric cells of 162 atoms, with no surface and no hydrogen of their own. A learned potential cooled each from a melt, at 10 K/ps from 1,900 to 700 K, at no pressure. 1 more of this film's cells was dropped for beginning to crystallise. r²SCAN relaxed the cells to zero pressure, though a cube keeps a shear stress of about 1 GPa, and aged them: it put a vacancy (neutral, and +2) or a proton at each O, or a hydride beside each metal atom, relaxed, undid that and relaxed again, and kept any form that was over 0.04 eV lower with no O–O or metal–metal bond. A wider search can still find lower ones. A sputtered or ALD film isn't made so, and its structure may differ.", "known_errors": "An initial-state shift can have the wrong sign beside a defect: in our first 450 or so defects, r²SCAN's hole added 0.4 to 1.0 eV at a hydroxyl, and took 0.3 to 1.0 eV from a metal with trapped electrons, 0.2 ± 0.1 from a hydride's metal and 0.1 ± 0.2 from an O beside a vacancy. Beside a charged defect that was alone, with no free carriers, the shifts would be roughly 0.2 eV higher for each positive charge and lower for each negative one, which can be 100% of them, and that isn't added. The few drawn atoms leave the zero of the shifts with a hole unsure by about 0.04 eV, or 8% of a shift of 0.5 eV. In five defects' cells, a cutoff of 600 eV or four k-points moved r²SCAN's shifts by at most 0.01 eV, or 2% of their mean size. Between gases, such shifts were within about 5% of those of PySCF with all electrons, though each metal had only two or three gases. No larger cell was tried, and no second code has repeated a film.", "lab_check": "Against hydroxyls' measured O 1s shifts in eight crystalline hydroxides and oxyhydroxides, r²SCAN's were 14% (0.16 eV) off on average, mostly too small, which passes our bar of 25%. LAK's and HSE06's were 12% off. In amorphous InGaZnO₄, ZnGa₂O₄ and ZnAl₂O₄, seven separations of O 1s from a metal's line, less the same in that metal's own oxide, were 92% (0.23 eV) off in r²SCAN, which misses that bar, though the sources themselves scatter by 0.1 to 0.3 eV. The shifts of metal–metal bonds in GaSe and InSe had the right sign and were 33% too small, but are too few for a test. No shift at a vacancy or a hydride was checked.", "series": "XPS shifts: added H atoms in amorphous In–Ga–Zn oxide (In:Ga:Zn = 5:1:6)", "cell": {"name": "cell 6, site 130", "atoms_with_no_defect": "In30 Ga6 Zn36 O90", "side_Å": 12.75, "film's_density_g/cm³": 6.14}, "charge": "−1", "hydrogen_is": "a hydroxyl", "atoms_within_4_Å_of_the_defect_or_described_below,_by_their_numbers_in_this_cell,_xyz_in_Å": "H 162: 0.00 0.00 0.00; O 160: -0.83 0.46 0.21; Zn 39: 2.17 0.62 0.10; Zn 56: -1.67 -0.94 1.44; Zn 47: -1.57 1.08 -1.54; In 15: 1.54 -1.55 1.24; O 103: 1.40 1.60 -1.39; O 130: -0.02 -0.74 2.61; Zn 68: -0.04 1.20 2.48; O 109: -0.99 -0.64 -2.57; O 126: -1.34 -2.49 0.35; O 78: 1.46 1.98 1.45; Zn 43: 0.68 0.40 -2.79; Zn 60: -0.98 -2.33 -1.57; In 2: 0.53 3.15 -0.03; O 150: -1.51 2.54 2.04; O 97: -1.33 3.18 -1.00; O 117: -3.30 1.25 -0.72; O 112: 0.75 -3.08 -2.00; In 11: 2.72 -2.08 -1.89", "about_this_form": ["In r²SCAN this form's highest filled level lies over the conduction edge or within 0.3 eV of it, so in a larger cell the band may take its electrons.", "Its H is bonded as at charge +1, and metals nearby trap the two further electrons. Except in Ga-rich films with no In, such forms nearly always lie over their site's form at +1 in HSE06, even with the Fermi level at the conduction edge."], "atoms": [{"line": "O 1s of atom 160", "is": "a hydroxyl's O", "neighbours_(and_how_many_O_each_metal_has)": "Zn at 1.99 Å (5 O), Zn at 2.05 Å (4 O); H at 0.969 Å", "from_the_defect_Å": 0.97, "in_the_perfect_film": "Zn at 1.94 Å (4 O), Zn at 2.06 Å (4 O), In at 2.09 Å (5 O), In at 2.15 Å (6 O)", "moved_from_there_Å": 2.82, "initial-state_shift_in_r²SCAN_eV": -0.05, "of_which_the_change_from_the_perfect_film_eV": -0.1, "shift_with_the_hole_eV": {"r²SCAN": 0.47, "LAK": 0.57, "HSE06": 0.42}}, {"line": "In 3d of atom 15", "is": "a metal with a share of the trapped electrons", "neighbours": "O at 2.14, 2.19, 2.23 and 2.35 Å; nearest metal Zn at 2.53 Å", "from_the_defect_Å": 2.51, "in_the_perfect_film": "O at 2.09, 2.09, 2.11, 2.13 and 2.29 Å; nearest metal Zn at 2.99 Å", "moved_from_there_Å": 0.2, "s_electrons_gained_in_r²SCAN": 0.15, "initial-state_shift_in_r²SCAN_eV": 0.22, "of_which_the_change_from_the_perfect_film_eV": 0.32, "shift_with_the_hole_eV": {"r²SCAN": -0.4, "LAK": -0.42, "HSE06": -0.46}}, {"line": "Zn 2p of atom 39", "is": "a metal with a share of the trapped electrons", "neighbours": "O at 1.90, 1.94 and 2.04 Å; nearest metal In at 2.53 Å", "from_the_defect_Å": 2.26, "in_the_perfect_film": "O at 1.88, 1.94, 1.96 and 2.02 Å; nearest metal Zn at 2.80 Å", "moved_from_there_Å": 0.34, "s_electrons_gained_in_r²SCAN": 0.06, "initial-state_shift_in_r²SCAN_eV": 0.59, "of_which_the_change_from_the_perfect_film_eV": 0.63, "shift_with_the_hole_eV": {"r²SCAN": -0.21, "LAK": -0.31, "HSE06": -0.3}}], "other_atoms_within_4_Å": {"columns": "the atom (and its neighbours), its distance from the defect in Å, its initial-state shift in r²SCAN, and the change in that from the perfect film, in eV", "rows": ["Zn 56 (4 O) 2.40 -0.25 -0.34", "Zn 47 (5 O, was 4 O) 2.44 -0.11 -0.50", "O 103 (InZn3) 2.54 -0.05 0.04", "O 130 (InZn3, was InZn2) 2.71 -0.37 -0.16", "Zn 68 (4 O) 2.76 -0.25 -0.02", "O 109 (Zn4) 2.83 0.11 -0.28", "O 126 (InZn3) 2.85 -0.27 -0.20", "O 78 (InZn3) 2.86 -0.17 -0.29", "Zn 43 (4 O) 2.90 0.57 0.20", "Zn 60 (4 O) 2.97 -0.13 -0.06", "In 2 (5 O) 3.20 -0.09 0.05", "O 150 (In2Zn2) 3.59 -0.13 -0.17", "O 97 (In2Zn2) 3.59 -0.10 0.01", "O 117 (InZn3) 3.60 -0.55 -0.31", "O 112 (InGaZn2) 3.75 -0.17 0.12", "In 11 (5 O, was 6 O) 3.91 0.51 0.48"]}, "initial-state_shifts_in_r²SCAN_of_the_cell's_89_O_other_than_a_hydroxyl's": {"mean_change_from_the_perfect_film_of_the_9_within_4_Å_eV": -0.14, "greatest_eV": {"here": 0.96, "at_the_same_sites_in_the_perfect_film": 0.93}, "number_over_+0.8_eV": {"here": 1, "at_the_same_sites_in_the_perfect_film": 1}}, "rough_addition_to_the_shifts_beside_the_defect_if_it_were_alone,_with_no_background_or_free_carriers,_as_a_point_charge_in_the_film's_calculated_static_permittivity_eV": -0.2, "mean_seconds_for_one_hole_on_16_vCPUs,_with_the_last_two_starting_from_r²SCAN's_orbitals": {"the start in PBEsol": 206, "r²SCAN": 399, "LAK": 478, "HSE06": 2552}, "run_times": ["r²SCAN ground state, with core levels and field gradients, in VASP, 2 runs (162 to 163 atoms): 571 to 634 s each on 16 vCPUs (AMD EPYC, Intel Xeon).", "single points with a core hole in r²SCAN, then LAK, then HSE06, in VASP, 3 runs (163 atoms): 2,913 to 4,891 s each on 16 vCPUs (AMD EPYC, Intel Xeon).", "LAK ground state, with core levels and field gradients, in VASP (163 atoms): 739 s on 16 vCPUs (AMD EPYC).", "HSE06 ground state, with core levels and field gradients, in VASP (163 atoms): 2,946 s on 16 vCPUs (Intel Xeon)."]}